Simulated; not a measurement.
{"formula": "RbMgPuCl6", "space_group": "P-31c", "property": "magnetic ground state among collinear orders", "method": {"name": "r²SCAN+U (U = 1 eV on Pu)", "program": "dft", "known_error": "Our tests don't give its error for the magnetic order of a compound of Np or Pu, and it can choose the wrong order, or give one to a crystal that really has none."}, "notes": ["The moments are spins alone, and a site's is that within a sphere whose radius is about 0.4 of its atom's shortest bond.", "The values with spin–orbit coupling rest on a further run, with no atom moved and the spins started along c. All the others leave it out. A small change in an actinide's spin doesn't show that the coupling matters little.", "The moments on plutonium are the spins alone, without the orbital moment, which opposes the spin and is usually as large or larger. The real moments on plutonium, and their order, may be quite different, or they may vanish. With five 5f electrons plutonium's real moment is about 1 μB at most, and with six it is zero, so a larger spin here doesn't mean a larger real moment.", "With spin–orbit coupling a gap in r²SCAN+U is usually too narrow, so it needn't be nearer the real one than the gap without."], "caution": "Some of these results are doubtful; see the notes after them.", "structure": {"cell": {"a": 6.885, "c": 14.269}, "sites": [["Rb", "2b", 0, 0, 0], ["Mg", "2c", "1/3", "2/3", 0.25], ["Pu", "2d", "2/3", "1/3", 0.25], ["Cl", "12i", 0.0239, 0.3816, 0.1473]], "relaxed_in": "r²SCAN+U (U = 1 eV on Pu)", "starting_structure": "a calculated one from the Alexandria database"}, "values": {"magnetic_order": "ferromagnetic", "kind_of_order_is_decided_in_this_method": false, "net_moment_μB_per_formula_unit": 5.0, "magnetisation_T": 0.2, "site_moments_μB": {"Pu": 4.72}, "with_spin_orbit": {"sizes_of_spin_moments_μB": {"Pu": 4.56}, "net_spin_moment_μB_per_formula_unit": 4.86}, "without_it_on_the_same_k_points": {"sizes_of_spin_moments_μB": {"Pu": 4.72}, "net_spin_moment_μB_per_formula_unit": 5.0}}, "ground_state": {"method": "r²SCAN+U", "program": "dft", "energy_above_hull_meV_per_atom": 25}, "notes_on_the_results": {"notes": ["The lowest orders that were compared lie within 1 meV per magnetic atom of each other, so in this method the crystal would order only below about 10 K, if at all, unless other pairs of spins couple more strongly.", "The magnetic order is undecided, since the lowest states are too close to rank with confidence. One of them has opposed spins and no net moment, and the values are for another.", "This is the lowest state found from nine collinear starts. With the full k-points, and relaxed only where that promised a gain, the best other state, in which the share of Pu–Pu pairs that are opposed is none at 6.89 Å and all at 8.16 Å, lies within 0.1 meV per Pu of it.", "An order of the f orbitals shifts atoms by up to 0.02 Å, which is averaged out in the structure that is given.", "The electrons with a U may settle in several states, and this is the lowest that a search found in this cell. The orbitals with a U have less symmetry than the starting structure, and the atoms were free to follow. A run that starts from free atoms' orbitals, with high parallel spins, ends instead in a metal. That lies 55 meV per atom above the lowest state that a search of the orbitals finds, with both on a starting guess that a learned potential had relaxed and DFT hadn't."]}}